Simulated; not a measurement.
{"formula": "Ta5Ga2Sn", "space_group": "I4/mcm", "property": "Bader charges", "method": {"name": "r²SCAN, with Bader's analysis of the density", "program": "our DFT code", "known_error": "In our tests on over 100 crystals, our DFT code's and VASP's mean charges of an element differed by 0.01 e in the median, and by about 0.3 e at most, in perchlorates, where our DFT code's match a calculation with all the electrons."}, "notes": ["Sites are numbered by element in the order of the structure's list, and are given only where an element's atoms differ by 0.05 e or more.", "A Bader charge is not an oxidation state: in a salt it's usually smaller, and in an alloy it also counts how the atoms share the space.", "Our own script averages the atoms' charges, and gives any maximum of the density on a bond between two like atoms of a non-metal or metalloid to those atoms.", "Electrons between the atoms, as in an electride, count as an atom's unless the density has a maximum there.", "The values leave out spin–orbit coupling.", "The remaining notes are on the crystal's structure and ground state.", "r²SCAN puts grey tin, the reference for Sn, about 0.1 eV per atom too far below white tin, the metal (against the real difference in Mehl et al., arXiv:2010.07168). So a metal's formation energy can be about 0.1 eV too high for each Sn atom, as our fit to measured intermetallics also finds, with a wide scatter. That changes its energy above the hull only where elemental Sn is a competing phase."], "values": {"mean_charges_e": {"Ta": 0.63, "Ga": -1.01, "Sn": -1.12}, "charges_of_unlike_sites_e": {"Ta1": 0.55, "Ta2": 0.65}, "mean_basin_volumes_Å3": {"Ta": 17.1, "Ga": 16.2, "Sn": 21.6}}, "structure": {"cell": {"a": 6.778, "c": 12.122}, "sites": [["Ta", "4c", 0, 0, 0], ["Ta", "16l", 0.1614, 0.6614, 0.1492], ["Ga", "8h", 0.3665, 0.8665, 0], ["Sn", "4a", 0, 0, 0.25]], "relaxed_in": "r²SCAN", "starting_structure": "a calculated one from the Alexandria database"}, "ground_state": {"method": "r²SCAN", "program": "our DFT code", "energy_above_hull_meV_per_atom": 12, "magnetic_order": "none"}, "run_times": {"this_property": ["Our DFT code, r²SCAN single point with Bader charges (16 atoms, 392 k-points): 17 s on 16 vCPUs (AMD EPYC)."]}}